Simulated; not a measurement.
{"formula": "Sc2(HPO3)3", "space_group": "P6_3/m", "property": "lattice thermal conductivity", "of": {"temperature_K": 300}, "method": {"name": "the phonons' Boltzmann equation with three-phonon, four-phonon and isotope scattering, and wave-like tunnelling between branches, on forces from r²SCAN", "program": "The DFT code, and phono3py 4.13, with our own scripts for the force constants, the four-phonon rates and the isotopes' scattering", "known_error": "In our test of r²SCAN near 300 K on 44 crystals that are bonded in three dimensions, it lay typically 13% above single crystals' measured values and 50% above polycrystals', and one in ten was off by a factor of 2. None of those was a metal or a magnet, or held hydrogen. Our first tests had four-phonon rates from the quartic constants alone. With this record's method, on r²SCAN's or r²SCAN+rVV10's forces from the DFT code, 68 crystals' conductivities near 300 K lay a median of 12% above their measured values, and missed them by a factor of 1.3 on average. Most of those have no molecular ion."}, "notes": ["The conductivity is a mean over directions, for the perfect lattice as it is at 0 K, whether or not that survives to this temperature.", "The force constants were fitted to the forces in 44 randomly displaced supercells, with Born charges found by perturbation theory with r²SCAN.", "The strongest bonds set the cubic forces' share, which says little of a loosely held atom.", "The carriers' medians are weighted by the heat that each mode carries, and that of the free path needn't be the product of the other two. These medians follow whichever modes still carry the heat, so more scattering can raise them.", "The carriers' speed along a direction is only its part that way, and the figures that name no direction are of the mean.", "Branches are counted from the lowest at each wavevector.", "The phonons' mesh has 175 wavevectors, and a listed mode's share of the heat is that of all its equivalent wavevectors together. The modes nearest Γ also stand for the longer waves that the mesh misses, so their shares, and those of the lowest frequencies, depend on the mesh.", "Tunnelling between branches is in the conductivity, and is left out of the shares of the heat and of the medians.", "Hydrogen's zero-point motion is large, and its effect on the force constants is left out. In our test, r²SCAN gave LiH 1.5 times its measured conductivity, and NaH 3 times a pressed pellet's.", "An element's sites are numbered in the order in which the structure lists them.", "Wavevectors q are in the reciprocal axes of the conventional cell.", "The remaining notes are on the crystal's structure and ground state.", "The gap in r²SCAN is typically 20 to 30% too narrow, by our tests."], "structure": {"cell": {"a": 8.375, "c": 7.716}, "sites": [["Sc", "4f", "1/3", "2/3", 0.0459], ["H", "6h", 0.0076, 0.1766, 0.25], ["P", "6h", 0.355, 0.0421, 0.25], ["O", "6h", 0.139, 0.4997, 0.25], ["O", "12i", 0.1511, 0.7118, 0.5853]], "relaxed_in": "r²SCAN", "starting_structure": "a measured one from the Crystallography Open Database"}, "values": {"conductivity_W_per_m_K": 2.4, "conductivity_by_axis_W_per_m_K": {"a": 1.1, "b": 1.1, "c": 5.1}, "isotopically_pure_conductivity_W_per_m_K": 2.4, "conductivity_in_100_nm_grains_W_per_m_K": 1.9, "conductivity_by_axis_within_one_100_nm_grain_W_per_m_K": {"a": 0.91, "b": 0.91, "c": 3.9}, "frequency_below_which_heat_is_carried_in_100_nm_grains_cm-1": {"50%": 50, "90%": 207}, "percent_of_heat_by_the_lowest_three_branches_in_100_nm_grains": 63, "lattice_thermal_diffusivity_mm2_per_s": 1.4, "isochoric_heat_capacity_MJ_per_m3_K": 1.75, "heat_carriers": {"median_free_path_nm": 24, "median_speed_km_per_s": 2.6, "median_lifetime_ps": 7.6, "percent_of_heat_capacity_that_carries_half_the_heat": 0.86}, "heat_carriers_along_the_best_direction": {"median_speed_km_per_s": 2.6, "median_lifetime_ps": 7.6, "percent_of_heat_capacity_that_carries_half_the_heat": 0.69}, "heat_carriers_along_the_worst_direction": {"median_speed_km_per_s": 1.4, "median_lifetime_ps": 8.4, "percent_of_heat_capacity_that_carries_half_the_heat": 0.35}, "frequency_below_which_heat_is_carried_cm-1": {"50%": 44, "90%": 145}, "percent_of_heat_by_frequency_cm-1": {"0 to 50": 54, "50 to 100": 27, "100 to 150": 9, "150 to 200": 2, "200 to 250": 2, "250 to 300": 1, "over 300": 5}, "percent_of_heat_by_branch": {"1": 26, "2": 21, "3": 25, "4": 1, "5": 3, "6": 1, "7 to 102": 23}, "modes_that_carry_the_most_heat": [{"branch": 3, "at": "q = (1/5, 0, 1/7)", "equivalent_wavevectors": 12, "frequency_cm-1": 51, "speed_km_per_s": 5.1, "lifetime_ps": 7.7, "percent_of_heat": 9.2}, {"branch": 1, "at": "q = (1/5, 0, 1/7)", "equivalent_wavevectors": 12, "frequency_cm-1": 24, "speed_km_per_s": 2.7, "lifetime_ps": 21, "percent_of_heat": 7.2}, {"branch": 3, "at": "q = (0, 0, 1/7)", "equivalent_wavevectors": 2, "frequency_cm-1": 41, "speed_km_per_s": 6.5, "lifetime_ps": 25, "percent_of_heat": 6.6}, {"branch": 2, "at": "q = (1/5, 0, 1/7)", "equivalent_wavevectors": 12, "frequency_cm-1": 27, "speed_km_per_s": 2.4, "lifetime_ps": 18, "percent_of_heat": 4.9}, {"branch": 3, "at": "q = (1/5, 0, 0)", "equivalent_wavevectors": 6, "frequency_cm-1": 27, "speed_km_per_s": 2.7, "lifetime_ps": 21, "percent_of_heat": 4.3}, {"branch": 2, "at": "q = (1/5, 0, 0)", "equivalent_wavevectors": 6, "frequency_cm-1": 26, "speed_km_per_s": 2.7, "lifetime_ps": 16, "percent_of_heat": 3.4}, {"branch": 2, "at": "q = (0, 0, 1/7)", "equivalent_wavevectors": 2, "frequency_cm-1": 20, "speed_km_per_s": 3.1, "lifetime_ps": 53, "percent_of_heat": 3.2}, {"branch": 1, "at": "q = (0, 0, 1/7)", "equivalent_wavevectors": 2, "frequency_cm-1": 20, "speed_km_per_s": 3.1, "lifetime_ps": 53, "percent_of_heat": 3.2}], "heat_capacity_weighted_anharmonic_linewidth_percent_of_frequency": 2.7, "cubic_forces_at_classical_thermal_displacements_percent_of_harmonic": 15, "four_phonon_percent_of_heat_carrying_phonons_scattering": 14, "tunnelling_percent_of_conductivity": 13}, "ground_state": {"method": "r²SCAN", "program": "dft", "energy_above_hull_meV_per_atom": 8, "magnetic_order": "none"}, "notes_on_the_results": {"notes": ["The isotopes' scattering is by Tamura's formula, with each atom's density of modes from our own sum over 9,803 wavevectors, in place of phono3py's widths.", "The four-phonon rates are our own sum of the golden rule. Beside the quartic constants, their amplitude has the cubic ones in second order, which cancel much of the quartic term where stiff bonds swing.", "Resonances, which the three-phonon rates already count, are subtracted from the four-phonon ones, and a rate that then falls below zero is set to zero.", "The conductivity would be 15% higher without four-phonon scattering, and 1% lower in the relaxation-time approximation.", "Our own correction for the longest sound waves, which phono3py's mesh samples poorly, gives 13% of the conductivity.", "The grains' walls are taken to scatter every phonon. The conductivity in grains includes 0.33 W/(m K) of tunnelling, which was calculated again with the walls' scattering added to the modes' widths. The values by axis within one grain include tunnelling.", "Tunnelling isn't calculated again for the mean values without four-phonon scattering and with one isotope of each element, but is held at 0.32 W/(m K).", "By the fitted force constants, the lowest optical mode at Γ is 77 cm⁻¹, with 78% of its kinetic energy on O (78% on O2) and 15% on P; and the lowest mode of the waves that double the cell, at M, is 24 cm⁻¹, moving the atoms mostly perpendicular to c, with 44% of its kinetic energy on O (29% on O2 and 15% on O1), 30% on Sc and 24% on P. Under 40 cm⁻¹ the fit can be off by tens of cm⁻¹, and can hide a weak instability. A mode can be low because its atoms are heavy, so these shares needn't show which atom is held most loosely.", "A separate calculation of its harmonic spectrum, by frozen waves, found no imaginary mode at its own wavevectors."]}, "run_times": {"this_property": ["Drawing of randomly displaced supercells: 4 s on 4 vCPUs (AMD EPYC).", "r²SCAN single point, 48 runs: from 7 s (102 atoms, 4 k-points) to 31 s (170 atoms, 4 k-points) on 16 vCPUs (AMD EPYC), summing to 13 min.", "r²SCAN DFPT permittivity and Born charges with their ground state (34 atoms, 3×3×3 k-mesh, further k-points of its own for the field's response): 17 s on 16 vCPUs (AMD EPYC).", "phono3py and our own script, phonon Boltzmann transport with three-phonon scattering and randomly sampled four-phonon processes, after a fit of force constants to given forces (34 atoms, 175 three-phonon q-points): 15 min on 16 vCPUs (AMD EPYC).", "Together these used 7.7 vCPU-hours."]}}